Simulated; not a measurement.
{"formula": "Ti6Pd5Sn", "space_group": "Immm", "property": "magnetic ground state among collinear orders", "method": {"name": "r²SCAN", "program": "dft", "known_error": "On metals with no moment on V to Ni or in an f shell in our tests, it told rightly whether a magnet has a net moment or is an antiferromagnet in 4 of 7, gave moments to 7 of 18 that have no magnetic order, and made weak magnets' moments several times too large. Its competing phases and elements may have used any of our builds. Put on one zero, their energies agreed within 0.13 meV per atom in nine of ten, but about one magnetic run in fifty ended in another state."}, "notes": ["The moments are spins alone, and a site's is that within a sphere whose radius is about 0.4 of its atom's shortest bond.", "A label such as Ti1 counts that element's sites, in the structure's order.", "The values with spin–orbit coupling rest on a further run, with no atom moved and the spins started along c. All the others leave it out.", "r²SCAN can give a metal moments that are too large, or that the real one lacks, and can choose the wrong order."], "caution": "Some of these results are doubtful; see the notes after them.", "values": {"magnetic_order": "antiferromagnetic", "kind_of_order_is_decided_in_this_method": true, "net_moment_μB_per_formula_unit": 0.0, "site_moments_μB": {"Ti1": [0.67, -0.67], "Ti2": [0.71, -0.71]}, "with_spin_orbit": {"sizes_of_spin_moments_μB": {"Ti": 0.7}}, "without_it_on_the_same_k_points": {"sizes_of_spin_moments_μB": {"Ti": 0.7}}, "list_of_orders": [{"order": "the ground state's order (spins opposed in none of the Ti2–Ti2 pairs at 2.79 Å, none of the Ti1–Ti2 pairs at 2.86 Å and all of the Ti1–Ti1 pairs at 3.72 Å)", "energy_meV_per_magnetic_atom": -4.7}, {"order": "parallel spins", "energy_meV_per_magnetic_atom": 0}, {"order": "spins opposed in 1/4 of the Ti2–Ti2 pairs at 2.79 Å, 1/4 of the Ti1–Ti2 pairs at 2.86 Å and half of the Ti1–Ti1 pairs at 3.72 Å", "energy_meV_per_magnetic_atom": 7.4}, {"order": "spins opposed in all of the Ti2–Ti2 pairs at 2.79 Å, none of the Ti1–Ti2 pairs at 2.86 Å and all of the Ti1–Ti1 pairs at 3.72 Å", "energy_meV_per_magnetic_atom": 10.6}]}, "structure": {"cell": {"a": 4.012, "b": 7.98, "c": 12.032}, "sites": [["Ti", "4g", 0, 0.2322, 0], ["Ti", "8l", 0, 0.2598, 0.3303], ["Pd", "2b", 0, 0.5, 0.5], ["Pd", "4i", 0, 0, 0.1699], ["Pd", "4j", 0.5, 0, 0.3345], ["Sn", "2c", 0.5, 0.5, 0]], "relaxed_in": "r²SCAN", "starting_structure": "a calculated one from the Alexandria database"}, "ground_state": {"method": "r²SCAN", "program": "dft", "energy_above_hull_meV_per_atom": 36}, "notes_on_the_results": {"notes": ["By their coarse meshes of k-points, the list's energies can be several meV off.", "Spins are parallel out to 2.86 Å, and opposed in all of the Ti1–Ti1 pairs at 3.71 Å and in all of the Ti2–Ti2 pairs at 3.83 Å. The spins form alternating (010) layers, 4.0 Å apart.", "This is the lowest state found from 28 collinear starts. The list's distances and energies, per Ti, are from rougher runs with fewer k-points, on the structure relaxed from parallel spins. With the two compared states relaxed and with the full k-points, this state lies 5.5 meV per Ti below parallel spins. The list leaves out further states, from +12.2 up."]}}